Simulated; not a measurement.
{"formula": "NaMn(CN)3", "space_group": "R-3", "property": "surface energy and band edges", "of": {"face": "(0 2 -2 1)", "termination": "half a plane of N, with half a plane of CN at 0.84 Å, half a plane of C at 1.36 Å, half a plane of Na at 1.90 Å, half a plane of MnC2N2 at 2.43 Å, N at 2.77 Å, half a plane of Na at 2.96 Å, half a plane of C at 3.50 Å, CN at 3.62 Å, Mn at 3.82 Å, half a plane of CN at 4.01 Å, C at 4.13 Å, Na at 4.67 Å, half a plane of N at 4.86 Å and MnC2N2 at 5.20 Å beneath it as cut"}, "method": {"name": "r²SCAN on a slab", "program": "dft"}, "notes": ["The cut isn't flat, but goes round some atoms.", "The cut breaks 7.1 Na–N (2.45 to 2.46 Å) and 6.0 Mn–N (2.20 Å) bonds per nm², for the two new faces together.", "The slab is bare and stoichiometric. A learned potential (PET-OMat) chose its cut and starting positions, from which r²SCAN relaxed it, with its middle held.", "The remaining notes are on the crystal's structure and ground state.", "r²SCAN can choose the wrong magnetic order, or give one to a crystal that really has none."], "caution": "Some of these results are doubtful; see the notes after them.", "values": {"surface_energy_J_per_m2": null, "ionisation_energy_eV": null, "electron_affinity_eV": null}, "structure": {"cell": {"a": 6.435, "c": 19.469}, "sites": [["Na", "6c", 0, 0, 0.1861], ["Mn", "3a", 0, 0, 0], ["Mn", "3b", 0, 0, 0.5], ["C", "18f", 0.0284, 0.2488, 0.0608], ["N", "18f", 0.0051, 0.2863, 0.437]], "relaxed_in": "r²SCAN", "starting_structure": "a measured one from the Crystallography Open Database", "slab": {"atoms": 128, "thickness_A": 11.1, "surface_cell": {"a": 12.79, "b": 13.52, "gamma": 103.9}}}, "ground_state": {"method": "r²SCAN", "program": "dft", "energy_above_hull_meV_per_atom": 196, "magnetic_order": "antiferromagnetic", "kind_of_order_is_decided_in_this_method": false}, "notes_on_the_results": {"notes": ["The slab, or the cell that it's set against, may not have kept the crystal's state of spins and orbitals. More than 3.5 Å below the face, neighbouring atoms move 0.7 Å against each other as the slab relaxes, so it may no longer be a piece of this crystal. So its figures are unreliable, and none is given as a value.", "The remaining notes are on the crystal's structure and ground state.", "The magnetic order is undecided, since the lowest states are too close to rank with confidence.", "In its magnetic order, a distortion strains the crystal by up to 0.9% and shifts atoms by up to 0.04 Å, which is averaged out in the structure that is given.", "Without a U, the gap in r²SCAN of a compound with moments on an open d shell can be several times too narrow."], "on_the_method": {"known_error": "None applies, since it gives no value."}}, "run_times": {"this_property": ["The learned potential PET-OMat, first guess at the structure, which DFT may not use (32 atoms): 9 s on 4 vCPUs (AMD EPYC).", "The learned potential PET-OMat, screening and relaxations of candidate slabs, 5 runs: from 12 s (at most 96 atoms) to 11 min (at most 200 atoms, 5 faces) on 16 vCPUs, summing to 30 min.", "r²SCAN relaxation in a fixed cell, 12 runs (spin-polarised, cell with vacuum): from 2.6 min (64 atoms, 12 k-points, 6 steps) to 31 min (192 atoms, 4 k-points, 12 steps) on 16 vCPUs (Intel Xeon), summing to 2.3 h.", "r²SCAN single point, 16 runs (spin-polarised): from 21 s (32 atoms, 72 k-points) to 25 min (128 atoms, 20 k-points, cell with vacuum) on 16 vCPUs (Intel Xeon), summing to 2.1 h.", "r²SCAN single point with band energies, 6 runs (spin-polarised): from 15 s (32 atoms, 18 k-points, bands at 1 k-point) to 31 min (192 atoms, 9 k-points, bands at 14 k-points, cell with vacuum) on 16 vCPUs (Intel Xeon), summing to 96 min.", "HSE06 single point with band energies (32 atoms, 18 k-points, bands at 5 k-points, spin-polarised): 86 s on 16 vCPUs (Intel Xeon).", "HSE06 single point, 3 runs (64 atoms, spin-polarised, cell with vacuum): from 11 min to 16 min (both of those: 12 k-points) on 16 vCPUs (Intel Xeon), summing to 41 min.", "Together these used 115 vCPU-hours.", "These runs were for 5 cuts of its faces together."]}}